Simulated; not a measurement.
{"series": "Ions by the loss of py from Cu(py)X, in the gas", "what_changes": "the ligand X", "about": "These values are gathered from the members' own records, and the series may have further members that aren't given here. A pair of members is compared in the methods that have both. The methods disagree on it if two put it in opposite orders, each by more than any stated margin, and it's otherwise too close to tell if one is within that margin. Signs are counted likewise. A percentage is null where the mean size is within the margin. Agreement between methods doesn't show that they're right.", "quantities": [{"quantity": "the threshold at 0 K of dissociative ionisation, in eV", "methods_and_checks": ["A threshold is the least energy that an electron has to bring for the parts at rest, with no barrier or resonance calculated, and a negative one means that the step gives out energy. Single points in PySCF, in a triple-zeta basis with diffuse functions (quadruple zeta for CCSD(T)), on ωB97X-D3(BJ) structures, with a shared spin–orbit shift and, unless the value is vertical, zero-point energy. A member may never have been made. Each ion has the lowest form that any start reached. Other isomers weren't searched for, and may lie lower. The check that follows covers only the members that are marked as within it. On 16 measured thresholds of dissociative ionisation (of halomethanes, three hydrides and three carbonyls), ωB97M-V is off by a mean of 0.25 eV (2.1%), which passes the limit of 3% that was set beforehand, as do its trends."], "members": [{"member": "e⁻ + CuCp(py) → CuCp⁺ + pyridine + 2 e⁻ (X = Cp)", "ωB97M-V": 9.04, "PBE0-D3(BJ)": 9.08, "r²SCAN-D4": 9.31, "B2GP-PLYP-D3(BJ)": 9.32}, {"member": "e⁻ + CuCl(py) → CuCl⁺ + pyridine + 2 e⁻ (X = Cl)", "note": "ωB97M-V is 0.41 eV from CCSD(T) for this value, so the main value is unsure.", "ωB97M-V": 11.89, "PBE0-D3(BJ)": 11.88, "r²SCAN-D4": 12.03, "B2GP-PLYP-D3(BJ)": 12.18, "CCSD(T)": 12.3}, {"member": "e⁻ + Cu(acac)(py) → Cu(acac)⁺ + pyridine + 2 e⁻ (X = acac, acetylacetonato)", "note": "The double hybrid lies 0.81 eV outside the other functionals' range for this value. Either side may be wrong, as where one determinant describes a species badly.", "ωB97M-V": 9.04, "PBE0-D3(BJ)": 8.84, "r²SCAN-D4": 8.81, "B2GP-PLYP-D3(BJ)": 9.85}], "agreement": {"margin": 0.05, "all methods": {"on_each_member's_sign": {"agree": 3, "disagree": 0}, "on_each_pair's_order": {"agree": 2, "disagree": 1}}, "PBE0-D3(BJ) against ωB97M-V": {"on_each_member's_sign": {"agree": 3, "disagree": 0}, "on_each_pair's_order": {"agree": 2, "disagree": 0, "too_close_to_tell": 1}, "mean_difference": -0.0567, "mean_absolute_difference_as_percent_of_the_mean_size": 0.8, "mean_absolute_difference_in_changes_between_members_as_percent_of_their_mean_size": 8.4}, "r²SCAN-D4 against ωB97M-V": {"on_each_member's_sign": {"agree": 3, "disagree": 0}, "on_each_pair's_order": {"agree": 2, "disagree": 0, "too_close_to_tell": 1}, "mean_difference": 0.06, "mean_absolute_difference_as_percent_of_the_mean_size": 2.1, "mean_absolute_difference_in_changes_between_members_as_percent_of_their_mean_size": 17.5}, "B2GP-PLYP-D3(BJ) against ωB97M-V": {"on_each_member's_sign": {"agree": 3, "disagree": 0}, "on_each_pair's_order": {"agree": 2, "disagree": 0, "too_close_to_tell": 1}, "mean_difference": 0.46, "mean_absolute_difference_as_percent_of_the_mean_size": 4.6, "mean_absolute_difference_in_changes_between_members_as_percent_of_their_mean_size": 18.6}}}, {"quantity": "the threshold at 0 K of dissociative attachment, with the electron on what remains, in eV", "methods_and_checks": ["A threshold is the least energy that an electron has to bring for the parts at rest, with no barrier or resonance calculated, and a negative one means that the step gives out energy. Single points in PySCF, in a triple-zeta basis with diffuse functions (quadruple zeta for CCSD(T)), on ωB97X-D3(BJ) structures, with a shared spin–orbit shift and, unless the value is vertical, zero-point energy. A member may never have been made. Each ion has the lowest form that any start reached. Other isomers weren't searched for, and may lie lower. Thresholds of attachment aren't checked against measurements."], "members": [{"member": "e⁻ + CuCp(py) → CuCp⁻ + pyridine (X = Cp)", "note": "CuCp⁻ keeps 1 imaginary mode, of up to 67i cm⁻¹, which pushing the atoms that way didn't remove.", "ωB97M-V": 0.8, "PBE0-D3(BJ)": 0.77, "r²SCAN-D4": 0.9, "B2GP-PLYP-D3(BJ)": 0.93}, {"member": "e⁻ + CuCl(py) → CuCl⁻ + pyridine (X = Cl)", "ωB97M-V": 0.56, "PBE0-D3(BJ)": 0.54, "r²SCAN-D4": 0.64, "B2GP-PLYP-D3(BJ)": 0.73, "CCSD(T)": 0.83}, {"member": "e⁻ + Cu(acac)(py) → Cu(acac)⁻ + pyridine (X = acac, acetylacetonato)", "ωB97M-V": 1.01, "PBE0-D3(BJ)": 0.95, "r²SCAN-D4": 1.04, "B2GP-PLYP-D3(BJ)": 1.18}], "agreement": {"margin": 0.05, "all methods": {"on_each_member's_sign": {"agree": 3, "disagree": 0}, "on_each_pair's_order": {"agree": 3, "disagree": 0}}, "PBE0-D3(BJ) against ωB97M-V": {"on_each_member's_sign": {"agree": 3, "disagree": 0}, "on_each_pair's_order": {"agree": 3, "disagree": 0}, "mean_difference": -0.0367, "mean_absolute_difference_as_percent_of_the_mean_size": 4.6, "mean_absolute_difference_in_changes_between_members_as_percent_of_their_mean_size": 8.9}, "r²SCAN-D4 against ωB97M-V": {"on_each_member's_sign": {"agree": 3, "disagree": 0}, "on_each_pair's_order": {"agree": 3, "disagree": 0}, "mean_difference": 0.07, "mean_absolute_difference_as_percent_of_the_mean_size": 8.9, "mean_absolute_difference_in_changes_between_members_as_percent_of_their_mean_size": 15.6}, "B2GP-PLYP-D3(BJ) against ωB97M-V": {"on_each_member's_sign": {"agree": 3, "disagree": 0}, "on_each_pair's_order": {"agree": 3, "disagree": 0}, "mean_difference": 0.157, "mean_absolute_difference_as_percent_of_the_mean_size": 19.8, "mean_absolute_difference_in_changes_between_members_as_percent_of_their_mean_size": 8.9}}}]}